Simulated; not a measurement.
{"formula": "MgZn7O8", "space_group": "Cm", "property": "self-trapping of a carrier as a small polaron", "of": {"carrier": "electron"}, "method": {"name": "r²SCAN supercell at one k-point, searched from several distortions in PBEsol, with the carrier's self-interaction avoided by taking its energy from an orbital of the distorted, neutral cell and its forces from a run with a twentieth of it", "program": "VASP 6.6.1, with our DFT code for the permittivities", "known_error": "In 34 cases in oxides and halides, of which only three were free holes, it agreed with measurement on whether a carrier traps itself."}, "notes": ["Only a few of the crystal's bonds and sites were distorted, so a trap elsewhere isn't ruled out.", "The remaining notes are on the crystal's structure and ground state.", "The gap of an oxide of Zn, Cd, In or tetravalent Sn in r²SCAN is often half the real one."], "caution": "Some of these results are doubtful; see the notes after them.", "structure": {"cell": {"a": 10.398, "b": 6.478, "c": 7.649, "beta": 132.82}, "sites": [["Mg", "2a", 0, 0, 0], ["Zn", "2a", 0.0854, 0, 0.6678], ["Zn", "2a", 0.5023, 0, 0.0019], ["Zn", "2a", 0.5832, 0, 0.6656], ["Zn", "4b", 0.2499, 0.2514, 0.4994], ["Zn", "4b", 0.3349, 0.2482, 0.167], ["O", "2a", 0.1894, 0, 0.9999], ["O", "2a", 0.2754, 0, 0.6672], ["O", "2a", 0.6926, 0, 0.0006], ["O", "2a", 0.775, 0, 0.6682], ["O", "4b", 0.0245, 0.2493, 0.166], ["O", "4b", 0.441, 0.2505, 0.5001]], "relaxed_in": "r²SCAN", "starting_structure": "an ordered model of a disordered alloy, made by putting other elements into a structure from the Materials Project or the Crystallography Open Database and relaxing it with the learned potential PET-OMat"}, "values": {"trapping_energy_eV": 0.0}, "ground_state": {"method": "r²SCAN", "program": "our DFT code", "energy_above_hull_meV_per_atom": 12, "magnetic_order": "none"}, "notes_on_the_results": {"notes": ["The supercell has 64 atoms, and its images lie 10.0 Å apart. In that cell, at one mean-value k-point, away from Γ, VASP relaxed four starting distortions with PBEsol, in which none bound the electron, and then the likeliest of them with r²SCAN. In r²SCAN, at that k-point, the undistorted cell's lowest empty orbital is 56% on O and 43% on Zn, counting only what lies within spheres about the atoms, which would miss much of it if it is s-like.", "No self-trapped electron was found. From the likeliest starting structure it spread too far to count as localised in both functionals, even when the forces that it exerts on the atoms were artificially increased. So the trapping energy is given as 0. A large polaron, wider than the cell, isn't ruled out.", "A starting distortion around a single atom was calculated for Zn, and for no other element. A lower state may have been missed, since the starting structures covered three of the five sites of Zn."]}, "run_times": {"this_property": ["Our DFT code, r²SCAN single point (16 atoms, 45 k-points): 9 s on 4 vCPUs (AMD EPYC 9R45).", "Our DFT code, r²SCAN DFPT Γ-point phonons, permittivity and Born charges with their ground state (16 atoms, 96 k-points, 336-point k-mesh for the density and further k-points of its own for the field's response): 19 min on 4 vCPUs (Intel Xeon Platinum 8488C)."]}}